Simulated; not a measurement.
{"title": "Diffusion of Ag through NiSi₂, by Si vacancies", "series": ["Ag in silicides, on a non-metal's site", "Guests in NiSi₂, on the Si site"], "method": "Plane-wave PAW DFT in our DFT code, in a neutral periodic cell of the ideal crystal, of fixed size, at 0 K, with no zero-point energy or spin–orbit coupling. The learned potential PET-MAD-S 1.6 proposed starting structures, and gives none of the values. r²SCAN relaxed them with quicker settings: a 2×2×2 k-mesh, a smearing of 0.2 eV, coarser grids, larger cores for a host's late metals, and plane waves that fade out around 390 eV. r²SCAN's energies are single points at those structures, on a 5×5×5 mesh (interpolated from a coarser one) with that cutoff at 510 eV and a search for lower electronic and magnetic states, and are extrapolated from a smearing of 0.1 eV to none. PBEsol, RPBE and optB86b-vdW gave single points on the coarse mesh, with spin only where r²SCAN has moments and with those structures stretched to each one's own lattice, and take r²SCAN's correction for the mesh.", "search": "The potential found 10 forms and tried 50 paths between them. r²SCAN then made 11 relaxations, screened the saddles that could matter by single points, and made 2 climbing-image elastic bands, from bent starts. No saddle's vibrations were calculated. The search allows one vacancy, within 4.9 Å of the guest, and at most one host atom on a wrong site, so it leaves out clusters of vacancies. This is diffusion through the perfect lattice, while in a real film grain boundaries are often much faster.", "definitions": "The migration barrier is the highest saddle of the lowest path found on which the guest can travel without end, over the defect's lowest form. The pair has to travel as a whole, so the vacancy must also get round the guest, or leave it and come back. A binding energy is positive where the two attract. The activation energies are the highest saddle over the lone guest on its site, with and without the cost of making the vacancy, and hold at low temperature while few guests are paired. But where a vacancy costs less than the binding energy, most guests on these sites are paired in equilibrium, so the one with equilibrium vacancies counts from the pair, and equals the migration barrier. Clusters aren't allowed for. A guest that prefers another sort of site has to pay that difference too. A removed host atom goes to a reservoir at either of two limits. Each is where the host meets that pure element (face-centred cubic Ni; diamond-cubic Si) or, if that comes first, where the other element's vacancies cost nothing. Each method has its own limits, which are named as in r²SCAN. These are outer bounds, which ignore antisites, the host's other compounds and any that the guest would form. A relaxation volume is by how much the defect would swell a free crystal, and directions are on the conventional cell's three axes.", "known_errors": "Against measurements, the main method's activation energies with equilibrium vacancies, taken at a pure element's chemical potential or midway between the two and not at these records' narrower limits, were 51% off on average (2.25 eV, and at worst 101% too high, for Mo in MoSi₂) for 10 cases in TiC, ZrC, NbC, NiAl, MoSi₂, TiSi₂, CoSi₂ and TiN, and 9 were too high. That misses our mark for the values. The other functionals erred alike. The cell's size and the search's limits explain a part. The rest, which wasn't tested, is probably that real samples are off stoichiometry, and diffuse by clusters of defects or along boundaries. So diffusion in a real film may be many decades faster. The barrier wasn't checked apart from the other terms. In tests, a final mesh 1.6 times as dense moved 9 barriers by 0.01 eV on average (0.4% of their size, and 0.03 eV at most), and 21 vacancies' formation energies by 0.03 eV on average (1.4% of their size, and 0.13 eV at most). Cells of twice the size moved 14 barriers by 0.09 eV on average (3.0% of their size, and 0.39 eV at most), and 12 vacancies' formation energies by 0.07 eV on average (2.3% of their size, and 0.29 eV at most). VASP in our DFT code's place moved 7 barriers by 0.01 eV on average (0.3% of their size, and 0.02 eV at most), and 4 vacancies' formation energies by 0.01 eV on average (0.3% of their size, and 0.02 eV at most). The search can miss a lower path or form. Of 53 routes that a test searched again, twice as hard and with other potentials, 4 ended with a saddle or a resting form over 0.1 eV lower, and 2 with one that much higher, by up to 23% of the barrier. Binding energies are less sure in proportion. The denser mesh moved 7 of them by 0.03 eV on average (9% of their size, and 0.06 eV at most), and the larger cells moved 10 by 0.04 eV (10%, and 0.14 eV at most).", "doubts": ["Some of these results are doubtful; see the notes after them."], "host": {"name": "NiSi₂", "structure": "fluorite", "space_group": "Fm-3m (225)", "r²SCAN lattice constants, Å": [5.386, 5.386, 5.386], "r²SCAN bulk modulus, GPa": 161, "supercell": "192 sites, at least 15.23 Å from their images", "formation energy, eV per atom": {"r²SCAN": -0.35, "PBEsol": -0.45, "RPBE": -0.31, "optB86b-vdW": -0.33}, "r²SCAN mean Bader charges, e": {"Ni": -0.97, "Si": 0.49}, "r²SCAN chemical potentials, in eV from the pure elements'": {"Ni-rich (where Si vacancies cost nothing)": {"Ni": -0.71, "Si": -0.17}, "Si-rich": {"Ni": -1.05, "Si": 0.0}}}, "values": {"migration barrier, eV": {"r²SCAN": 1.32, "PBEsol": 1.21, "RPBE": 1.12, "optB86b-vdW": 1.11}, "vacancy's formation energy, eV": {"against pure Si": {"r²SCAN": 0.17, "PBEsol": 0.71, "RPBE": 0.59, "optB86b-vdW": 0.56}, "Ni-rich (where Si vacancies cost nothing)": {"r²SCAN": 0.0, "PBEsol": 0.03, "RPBE": 0.12, "optB86b-vdW": 0.07}, "Si-rich": {"r²SCAN": 0.17, "PBEsol": 0.71, "RPBE": 0.59, "optB86b-vdW": 0.56}}, "activation energy with equilibrium vacancies, eV": {"Ni-rich (where Si vacancies cost nothing)": {"r²SCAN": 1.52, "PBEsol": 1.49, "RPBE": 1.49, "optB86b-vdW": 1.45}, "Si-rich": {"r²SCAN": 1.69, "PBEsol": 2.17, "RPBE": 1.95, "optB86b-vdW": 1.94}}, "binding energy of the lowest pair, eV": {"r²SCAN": -0.2, "PBEsol": -0.25, "RPBE": -0.25, "optB86b-vdW": -0.27}, "activation energy at a fixed concentration of vacancies, eV": {"r²SCAN": 1.52, "PBEsol": 1.46, "RPBE": 1.37, "optB86b-vdW": 1.37}, "r²SCAN binding energy of a pair 4.66 Å apart, eV": -0.2, "the path's highest hop that moves the guest": {"in which": "the guest moves 2.48 Å", "its top over the lowest pair, eV": {"r²SCAN": 1.15, "PBEsol": 1.12, "RPBE": 0.82, "optB86b-vdW": 0.95}}, "directions": "That barrier is for travel in all three dimensions.", "agreement": "r²SCAN, PBEsol, RPBE and optB86b-vdW put the migration barrier from 1.11 to 1.32 eV, a spread of 16% of r²SCAN's value."}, "rates": {"about": "Each is log₁₀ of a rate in s⁻¹, as ν exp(−E/kT) with that functional's energy. ν is 5.6 THz, the frequency in a sine-shaped well of the limiting hop's r²SCAN height, length and mass. That leaves out the entropy and the number of equivalent hops, which can add two or more decades, and an error of 0.1 eV is 0.75 decades at 400 °C.", "one pair's passages over the highest saddle": {"100 °C": {"r²SCAN": -5.0, "PBEsol": -3.6, "RPBE": -2.4, "optB86b-vdW": -2.2}, "400 °C": {"r²SCAN": 2.9, "PBEsol": 3.7, "RPBE": 4.4, "optB86b-vdW": 4.5}, "800 °C": {"r²SCAN": 6.6, "PBEsol": 7.1, "RPBE": 7.5, "optB86b-vdW": 7.5}}}, "the lowest form, in r²SCAN": {"form": "The guest is on a site of Si, 0.0 Å from its centre. Empty site: Si (4.7 Å from the guest).", "guest's nearest atoms' distances, Å": {"Ni": [2.52, 2.52, 2.52, 2.53], "Si": [2.65, 2.65, 2.65, 2.66, 2.66, 2.66]}, "guest's Bader charge, e": -0.16, "guest's Bader volume, Å³": 16.1, "guest's moment, μB": 0.0, "relaxation volume, Å³": -6.7, "atoms around the guest (x y z from it, Å)": "Ni -1.45 1.46 1.46; Ni 1.46 -1.45 1.45; Ni 1.46 1.46 -1.45; Ni -1.46 -1.46 -1.46; Si 0.01 -2.65 0.00; Si -2.65 0.01 0.00; Si 0.01 0.01 -2.65; Si 0.02 0.02 2.66; Si 0.02 2.66 0.01; Si 2.66 0.02 0.01"}, "the highest saddle, in r²SCAN": {"on a hop in which": "an atom of Si moves 2.5 Å", "that atom's nearest atoms' distances, Å": {"Ni": [2.13, 2.16], "Ag": [2.63], "Si": [2.72]}, "guest's nearest atoms' distances, Å": {"Ni": [2.51, 2.53, 2.56, 2.56], "Si": [2.63, 2.65, 2.65, 2.65, 2.72, 2.76]}, "guest's Bader charge, e": -0.15, "guest's Bader volume, Å³": 16.4, "guest's moment, μB": 0.0, "relaxation volume, Å³": -3.2, "atoms around the guest (x y z from it, Å)": "Ni 1.30 1.52 -1.51; Ni 1.22 -1.67 1.45; Ni -1.57 1.43 1.43; Ni -1.54 -1.44 -1.44; Si 2.28 0.16 1.31; Si -0.07 0.01 -2.64; Si -0.10 2.65 -0.01; Si -0.08 -0.04 2.65; Si -0.13 -2.72 -0.04; Si -2.76 -0.01 -0.01"}, "path": {"about": "Energies here are r²SCAN's with the quicker settings, over form A, which is the lowest with the final ones. These hops can be repeated without end, and each round advances the guest by 1.9 Å along [0 1 -1] on average.", "forms": {"A": {"energy, eV": 0.0, "form": "The guest is on a site of Si, 0.0 Å from its centre. Empty site: Si (4.7 Å from the guest)."}, "B": {"energy, eV": 0.2, "form": "The guest is on a site of Si, 0.02 Å from its centre. Empty site: Si (3.8 Å from the guest)."}, "C": {"energy, eV": 0.35, "form": "The guest is on a site of Si, 0.11 Å from its centre. Empty site: Si (2.6 Å from the guest)."}}, "hops": [{"from": "B", "to": "C", "in which": "an atom of Si moves 2.5 Å", "top, eV": 1.33}, {"from": "C", "to": "C", "in which": "the guest moves 2.48 Å", "top, eV": 1.18}, {"from": "C", "to": "B", "in which": "an atom of Si moves 2.5 Å", "top, eV": 1.33}]}, "notes_on_the_results": {"doubts": ["A host atom's hop limits the path, and atoms can take wrong sites well under its top. Cycles with two host atoms on wrong sites weren't tried, so the barrier is an upper bound."]}, "run_times": ["r²SCAN relaxation of the perfect supercell, in our DFT code (192 atoms): 103 s on 16 vCPUs (AMD EPYC).", "r²SCAN single points at the full cutoff, on the fine mesh with a search for lower electronic states, and on the coarse mesh, in our DFT code, 6 runs (191 to 192 atoms): 66 to 78 s each on one H100.", "single points in PBEsol, RPBE, optB86b-vdW, in our DFT code, 4 runs (191 to 192 atoms): 13 to 38 s each on one H100.", "relaxations of a reference crystal or molecule in each functional, in our DFT code, 8 runs (1 to 8 atoms): 6 to 19 s each on 8 vCPUs (AMD EPYC).", "a search for forms and paths with the learned potential PET-MAD-S 1.6, which only proposes structures (191 atoms): 1,385 s on 16 vCPUs (AMD EPYC).", "a stretch of the search for the lowest path, which is many r²SCAN relaxations and elastic bands, in our DFT code (191 atoms): 83 s on one H100.", "a search for single sites' forms with the learned potential PET-MAD-S 1.6, which only proposes structures, 2 runs (191 to 192 atoms): 151 to 417 s each on 8 vCPUs (AMD EPYC).", "r²SCAN relaxations of one site, in our DFT code, 2 runs (191 to 192 atoms): 143 to 251 s each on 8 vCPUs (AMD EPYC, AMD EPYC 9755)."]}